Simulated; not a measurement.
{"formula": "La2CoGaO6", "space_group": "R-3", "property": "relaxed structure and formation energy", "method": {"name": "r²SCAN+U (U = 2.3 eV on Co)", "program": "dft", "known_error": "On oxides and halides with a U in our tests, it missed measured formation enthalpies by 0.03 eV per atom and volumes by 1% on average. Its competing phases and elements may have used one too. Put on one zero, their energies agreed within 0.13 meV per atom in nine of ten, but about one magnetic run in fifty ended in another state."}, "notes": ["A learned potential took the relaxation's first steps, and DFT finished it. No distortion of lower symmetry was looked for, except any that an order of spins or orbitals brings, so the crystal may be unstable against one.", "The hull is built from a list of measured and predicted phases of these elements, in the same method. Most of those were relaxed by a learned potential and then loosely by DFT, which in a few left the potential's cell as it was.", "The energies of the metals with a U, and of O₂, F₂ and Cl₂, each have a shift that is fitted to measured formation enthalpies.", "Our list of phases has no other structure of this formula, so none was compared.", "The relaxed crystal is itself among the listed phases, one from the Materials Project.", "In a compound of low-spin Fe, Co or Ni without moments, the gap in r²SCAN+U can be too wide as well as too narrow."], "values": {"formation_energy_eV_per_atom": -2.803, "energy_above_hull_meV_per_atom": 0, "band_gap_eV": 2.42, "gap_is_direct": true, "least_direct_gap_eV": 2.42, "density_g_per_cm3": 7.34, "volume_Å3_per_atom": 11.36, "magnetic_order": "none", "dimensions_of_bonding": 3, "is_polar": false, "nearest_neighbours_Å": {"Co–O": 1.92, "Ga–O": 1.96, "La–O": 2.44}, "neighbours": {"La": "12 O at 2.44 to 3.02 Å [distorted LaO₁₂ cuboctahedron]", "Co": "6 O at 1.92 Å [CoO₆ octahedron]", "Ga": "6 O at 1.96 Å [GaO₆ octahedron]", "O": "1 Co at 1.92 Å, 1 Ga at 1.96 Å (Co–O–Ga 163°) and 4 La at 2.44 to 3.02 Å"}, "shortest_distances_of_other_pairs_Å": {"La–Co": 3.29, "La–Ga": 3.3, "La–La": 3.84, "Co–Ga": 3.84}, "lowest_mixture_of_other_formulas": [{"formula": "LaCoO3", "space_group": "R-3c", "share_of_atoms": 0.5, "formation_energy_eV_per_atom": -2.546, "structure_is_from": "the Materials Project"}, {"formula": "LaGaO3", "space_group": "Pnma", "share_of_atoms": 0.5, "formation_energy_eV_per_atom": -3.054, "structure_is_from": "the Materials Project"}], "energy_above_that_mixture_meV_per_atom": -3}, "structure": {"cell": {"a": 5.466, "c": 13.174}, "sites": [["La", "6c", 0, 0, 0.2495], ["Co", "3a", 0, 0, 0], ["Ga", "3b", 0, 0, 0.5], ["O", "18f", 0.0041, 0.4488, 0.7493]], "relaxed_in": "r²SCAN+U (U = 2.3 eV on Co)", "before_relaxation": {"source": "a calculated one from the Materials Project", "space_group": "R-3", "cell": {"a": 5.552, "c": 13.408}, "sites": [["La", "6c", 0, 0, 0.2499], ["Co", "3a", 0, 0, 0], ["Ga", "3b", 0, 0, 0.5], ["O", "18f", 0.0005, 0.4426, 0.7502]]}}, "notes_on_the_results": {"notes": ["Through its 12 O, La shares faces with 6 La, 4 Co and 4 Ga, and corners with 12 La. Through its 6 O, Co shares faces with 8 La, and corners with 6 Ga. Through its 6 O, Ga shares faces with 8 La, and corners with 6 Co.", "The formation energy is relative to double hcp La, Co's fitted energy, α-Ga and O₂'s fitted energy.", "This is the lowest state found from five collinear starts. With the two compared states relaxed and with the full k-points, this state lies 258 meV per Co below parallel spins. Of the final runs with clear moments, the lowest is antiferromagnetic, with moments of up to 3.0 μB, and lies 227 meV per Co above the ground state.", "Occupations of the d shells' natural orbitals, out of 1 for each spin, with U = 2.3 eV on Co: Co, 0.99 × 3, 0.32 × 2 in both spins.", "A run that starts from free atoms' orbitals, with high parallel spins, ends instead in another insulating state with moments of 3.0 μB. That lies 57 meV per atom above the lowest state that a search of the orbitals finds, with both on a starting guess that a learned potential had relaxed and DFT hadn't.", "The band gap is direct, at the zone-boundary point k = (0, 0.5, 1). Here k is in the reciprocal axes of the conventional cell."]}, "run_times": {"relaxation_and_ground_state": ["The learned potential PET-OMat, first guess at the structure, which DFT may not use (10 atoms): 9 s on 4 vCPUs (Intel Xeon).", "r²SCAN+U single point, 6 runs (10 atoms): from 6 s (60 k-points, light settings) to 34 s (4×4×4 k-mesh, spin-polarised) on 4 vCPUs, summing to 1.7 min.", "r²SCAN+U single point, 6 runs (spin-polarised, light settings): from 7 s (10 atoms, 5×5×5 k-mesh) to 14 s (20 atoms, 72 k-points) on 16 vCPUs, summing to 54 s.", "r²SCAN+U single point (20 atoms, 168 k-points, spin-polarised): 4 s on one H100 GPU.", "r²SCAN+U search for the lowest filling of the orbitals, 2 runs (10 atoms, 3×3×3 k-mesh, spin-polarised, light settings): 2.3 to 2.5 min each on 4 vCPUs.", "r²SCAN+U relaxation, 4 runs (spin-polarised): from 34 s (10 atoms, 98 k-points, 6 steps) to 1.7 min (10 atoms, 108 k-points, 8 steps) on 4 vCPUs (Intel Xeon 6975P-C), summing to 5.4 min.", "r²SCAN+U relaxation, 2 runs (10 atoms): 13 s (7×7×7 k-mesh, 5 steps) and 29 s (5×5×5 k-mesh, spin-polarised, 13 steps) on 16 vCPUs (AMD EPYC).", "r²SCAN+U relaxation (10 atoms, 7×7×7 k-mesh, spin-polarised, 2 steps): 4 s on one H100 GPU.", "r²SCAN+U single point with band energies (10 atoms, 7×7×7 k-mesh, bands at 261 k-points): 11 s on 16 vCPUs (AMD EPYC).", "r²SCAN+U single point with band energies (10 atoms, 7×7×7 k-mesh, bands at 21 k-points): 26 s on 4 vCPUs (Intel Xeon 6975P-C).", "Together these used 78 vCPU-minutes and 8 s of an H100."]}}